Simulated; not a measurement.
{"formula": "C6H6CdN4O4", "space_group": "P-1", "property": "one free layer's structure and bands, and the energy to peel it off the crystal", "method": {"name": "r²SCAN+rVV10, with HSE06 for the gap that is marked so", "program": "dft", "known_error": "In our tests its exfoliation energies lay within the wide scatter of measurements for three crystals and 35% under the one measurement for a fourth, the gaps of 11 monolayers were on average a fifth narrower than tunnelling spectra give on a substrate (which itself narrows them), and the ionisation energies of three dichalcogenides were within 0.15 eV of the usual values on a substrate, so that with the narrow gaps their affinities came out 0.4 to 0.6 eV too large, while wide-gap BN's ionisation energy was 1.5 eV too small. Those tests were all without HSE06."}, "notes": ["The layers touch through hydrogen atoms and may be held by hydrogen bonds, which hold none of the crystals in our tests.", "Here k is in the reciprocal vectors of the layer's cell.", "The layer's values leave out spin–orbit coupling.", "The shortest contact between the crystal's layers is O–H.", "The layer was relaxed with about 14 Å of vacuum between its images, keeping its symmetry, and wasn't tested for distortions or unstable vibrations. Its cell is converged to about 0.3% by its stress, with any steps made between relaxations in fixed cells.", "The space group and the ground state are the bulk crystal's, as are the sizes of the errors in the later notes, though their warnings about the method hold for the layer too.", "The remaining notes are on the crystal's structure and ground state.", "r²SCAN makes azides too stable beside N₂. So an azide can seem stable though the real one would release energy by giving off N₂.", "The gap in r²SCAN+rVV10 is typically 20 to 30% too narrow, by our tests."], "caution": "Some of these results are doubtful; see the notes after them.", "structure": {"free_layer": {"layer_group_in_its_standard_setting": "p-1", "cell": {"a": 7.708, "b": 9.264, "gamma": 98.92}, "columns": ["element", "x", "y", "height_Å"], "atoms": [["Cd", 0.0, 0.0, 0.0], ["Cd", 0.5, 0.0, 0.0], ["C", 0.493, 0.353, -1.94], ["C", 0.5182, 0.5005, -1.666], ["C", 0.7902, 0.3415, -1.473], ["C", 0.6822, 0.5698, -1.238], ["C", 0.8192, 0.4883, -1.186], ["C", 0.7107, 0.7257, -0.759], ["C", 0.2893, 0.2743, 0.759], ["C", 0.1808, 0.5117, 1.186], ["C", 0.3178, 0.4302, 1.238], ["C", 0.2099, 0.6585, 1.473], ["C", 0.4818, 0.4995, 1.666], ["C", 0.507, 0.647, 1.94], ["O", 0.9042, 0.0356, -2.231], ["O", 0.5954, 0.1325, -1.993], ["O", 0.5886, 0.7985, -0.957], ["O", 0.8543, 0.7675, -0.17], ["O", 0.1457, 0.2325, 0.17], ["O", 0.4114, 0.2015, 0.957], ["O", 0.4046, 0.8675, 1.993], ["O", 0.0958, 0.9644, 2.231], ["N", 0.1835, 0.7056, -2.263], ["N", 0.6268, 0.2749, -1.807], ["N", 0.2094, 0.8047, -1.564], ["N", 0.234, 0.9088, -0.829], ["N", 0.766, 0.0912, 0.829], ["N", 0.7906, 0.1953, 1.564], ["N", 0.3732, 0.7251, 1.807], ["N", 0.8165, 0.2944, 2.263], ["H", 0.9042, 0.9524, -2.807], ["H", 0.7832, 0.0591, -2.236], ["H", 0.3693, 0.289, -2.228], ["H", 0.4089, 0.5606, -1.756], ["H", 0.8904, 0.2723, -1.423], ["H", 0.9498, 0.5404, -0.923], ["H", 0.0502, 0.4596, 0.923], ["H", 0.1096, 0.7277, 1.423], ["H", 0.591, 0.4394, 1.756], ["H", 0.6308, 0.7109, 2.228], ["H", 0.2168, 0.9409, 2.236], ["H", 0.0958, 0.0476, 2.807]], "relaxed_in": "r²SCAN+rVV10"}, "bulk_crystal": {"cell": {"a": 6.56, "b": 7.798, "c": 9.325, "alpha": 98.6, "beta": 99.16, "gamma": 106.94}, "sites": [["Cd", "1a", 0, 0, 0], ["Cd", "1c", 0, 0.5, 0], ["C", "2i", 0.1487, 0.3312, 0.2794], ["C", "2i", 0.1889, 0.2664, 0.5365], ["C", "2i", 0.2077, 0.3937, 0.4453], ["C", "2i", 0.2285, 0.3232, 0.6881], ["C", "2i", 0.2759, 0.5789, 0.512], ["C", "2i", 0.3111, 0.6313, 0.664], ["O", "2i", 0.0484, 0.1626, 0.2309], ["O", "2i", 0.2007, 0.4517, 0.2039], ["O", "2i", 0.3108, 0.5549, 0.8939], ["O", "2i", 0.3598, 0.1327, 0.988], ["N", "2i", 0.1185, 0.7968, 0.1213], ["N", "2i", 0.2917, 0.8626, 0.2057], ["N", "2i", 0.2828, 0.5035, 0.7492], ["N", "2i", 0.4596, 0.9285, 0.2864], ["H", "2i", 0.145, 0.1221, 0.4886], ["H", "2i", 0.2174, 0.234, 0.7665], ["H", "2i", 0.2997, 0.6833, 0.4459], ["H", "2i", 0.3589, 0.7719, 0.7231], ["H", "2i", 0.4022, 0.0816, 0.9007], ["H", "2i", 0.4697, 0.2549, 0.0296]], "relaxed_in": "r²SCAN+rVV10", "starting_structure": "a measured one from the Crystallography Open Database"}}, "values": {"exfoliation_energy_meV_per_Å2": 17.7, "exfoliation_energy_meV_per_atom": 30, "exfoliation_energy_without_relaxing_the_layer_meV_per_Å2": 32.6, "layer_band_gap_eV": 2.56, "layer_gap_is_direct": null, "layer_least_direct_gap_eV": 2.59, "layer_least_direct_gap_at": "k = (0, 0.5)", "layer_band_gap_hse06_eV": 3.41, "layer_ionisation_energy_eV": 5.98, "layer_electron_affinity_eV": 3.43, "layer_magnetic_order": "none", "layer_thickness_between_outermost_nuclei_Å": 5.61, "layer_strain_when_freed_percent": {"least": -1.3, "greatest": -0.6}, "layer_spacing_in_the_crystal_Å": 6.13, "shortest_contact_between_layers_Å": 1.7}, "ground_state": {"method": "r²SCAN+rVV10", "program": "dft", "energy_above_hull_meV_per_atom": 327, "magnetic_order": "none"}, "notes_on_the_results": {"notes": ["The layer changes its shape when it's freed, with atoms moving by up to 2.0 Å.", "The layer's gap comes out indirect, with its valence top at k = (0, 0.5) and its conduction bottom at Γ, but by under 0.1 eV, too little for the method to settle.", "In HSE06, by the DFT code, at the same positions and without spin–orbit coupling, the layer's gap is 3.41 eV, direct or nearly so. The crystal's gap in HSE06 is 3.58 eV.", "The remaining notes are on the crystal's structure and ground state.", "The crystal's relaxation moved far from the starting structure."]}, "run_times": {"this_property": ["r²SCAN+rVV10 single point, 18 runs (42 atoms): from 10 s to 15 s (both of those: 45 k-points) on 16 vCPUs, summing to 3.8 min.", "r²SCAN+rVV10 relaxation in a fixed cell, 9 runs (42 atoms): from 24 s (9 k-points, cell with vacuum, 8 steps) to 56 s (45 k-points, 17 steps) on 16 vCPUs (AMD EPYC), summing to 5.8 min.", "r²SCAN+rVV10 single point with band energies, 3 runs (42 atoms, 9 k-points, cell with vacuum): from 31 s (bands at 30 k-points) to 52 s (bands at 69 k-points) on 16 vCPUs (AMD EPYC), summing to 1.9 min.", "HSE06 single point with band energies, 2 runs (42 atoms): 30 s (24 k-points, bands at 2 k-points) and 37 s (4 k-points, bands at 3 k-points, cell with vacuum) on 32 vCPUs (AMD EPYC).", "Together these used 3.7 vCPU-hours."]}}